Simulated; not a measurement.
{"formula": "ScPd6Sn2", "space_group": "C2/m", "property": "relaxed structure and formation energy", "method": {"name": "r²SCAN", "program": "dft", "known_error": "On alloys and other crystals with few anions or none in our tests, it missed measured formation enthalpies by 0.05 eV per atom and volumes by 1.5% on average. Its competing phases and elements may have used any of our builds. Put on one zero, their energies agreed within 0.13 meV per atom in nine of ten, but about one magnetic run in fifty ended in another state."}, "notes": ["A learned potential took the relaxation's first steps, and DFT finished it. No distortion of lower symmetry was looked for, except any that an order of spins or orbitals brings, so the crystal may be unstable against one.", "The values with spin–orbit coupling rest on a further run, with no atom moved. All the others leave it out.", "The hull is built from a list of measured and predicted phases of these elements, in the same method. Most of those were relaxed by a learned potential and then loosely by DFT, which in a few left the potential's cell as it was.", "In our tests the cohesive energies of 22 transition metals missed by 0.4 eV per atom on average, and a compound carries its elements' errors in proportion.", "The states at the Fermi level are averaged over about 0.1 eV.", "A label such as Pd1 counts that element's sites, in the structure's order.", "The formation energy is relative to hcp Sc (ferromagnetic in r²SCAN, unlike the real metal; the moments lower that metal by about 40 meV per Sc atom), fcc Pd (ferromagnetic in r²SCAN, unlike the real metal; the moments lower that metal by about 10 meV per Pd atom) and grey Sn.", "Our list of phases has no other structure of this formula, so none was compared.", "r²SCAN puts grey tin, the reference for Sn, about 0.1 eV per atom too far below white tin, the metal (against the real difference in Mehl et al., arXiv:2010.07168). So a metal's formation energy can be about 0.1 eV too high for each Sn atom, as our fit to measured intermetallics also finds, with a wide scatter. That changes its energy above the hull only where elemental Sn is a competing phase."], "values": {"formation_energy_eV_per_atom": -0.652, "energy_above_hull_meV_per_atom": 29, "cohesive_energy_eV_per_atom": 4.56, "band_gap_eV": 0.0, "states_at_fermi_level_per_eV_per_atom": 0.34, "unenhanced_sommerfeld_coefficient_mJ_per_K2_per_mol_of_atoms": 0.79, "density_g_per_cm3": 10.26, "volume_Å3_per_atom": 16.55, "magnetic_order": "none", "formation_energy_with_spin_orbit_eV_per_atom": -0.646, "band_gap_with_spin_orbit_eV": 0.0, "states_at_fermi_level_with_spin_orbit_per_eV_per_atom": 0.34, "dimensions_of_bonding": 3, "is_polar": false, "nearest_neighbours_Å": {"Pd–Sn": 2.67, "Sc–Pd": 2.67}, "neighbours": {"Sc": "8 Pd (2 at 2.67, 4 at 2.74 and 2 at 2.94 Å) and 4 Sn at 3.14 Å [cuboctahedron]", "Pd1": "1 Sc at 2.67 Å, 3 Sn (1 at 2.71 and 2 at 2.80 Å) and 8 Pd at 2.82 to 2.98 Å [cuboctahedron]", "Pd2": "3 Sn (1 at 2.67 and 2 at 2.77 Å) and 9 Pd at 2.74 to 2.96 Å [cuboctahedron]", "Pd3": "3 Sc (2 at 2.74 and 1 at 2.94 Å), 4 Sn (1 at 2.81, 2 at 2.94 and 1 at 3.00 Å) and 5 Pd (1 at 2.85, 2 at 2.92 and 2 at 2.96 Å) [cuboctahedron]", "Sn": "10 Pd at 2.67 to 3.00 Å and 2 Sc at 3.14 Å [cuboctahedron]"}, "lowest_mixture_of_other_formulas": [{"formula": "Pd2Sn", "space_group": "Pnma", "share_of_atoms": 0.556, "formation_energy_eV_per_atom": -0.528, "structure_is_from": "the Materials Project"}, {"formula": "ScPd3", "space_group": "Pm-3m", "share_of_atoms": 0.296, "formation_energy_eV_per_atom": -0.867, "structure_is_from": "the Materials Project"}, {"formula": "ScPd2Sn", "space_group": "Fm-3m", "share_of_atoms": 0.148, "formation_energy_eV_per_atom": -0.888, "structure_is_from": "the Materials Project"}], "energy_above_that_mixture_meV_per_atom": 29}, "structure": {"cell": {"a": 8.787, "b": 4.215, "c": 8.297, "beta": 104.2}, "sites": [["Sc", "2a", 0, 0, 0], ["Pd", "4i", 0.0109, 0, 0.3239], ["Pd", "4i", 0.3405, 0, 0.4398], ["Pd", "4i", 0.3453, 0, 0.0978], ["Sn", "4i", 0.3076, 0, 0.7516]], "relaxed_in": "r²SCAN", "before_relaxation": {"source": "a calculated one from the Alexandria database", "space_group": "C2/m", "cell": {"a": 8.846, "b": 4.249, "c": 8.381, "beta": 104.18}, "sites": [["Sc", "2a", 0, 0, 0], ["Pd", "4i", 0.0098, 0, 0.3242], ["Pd", "4i", 0.3402, 0, 0.4396], ["Pd", "4i", 0.3446, 0, 0.0979], ["Sn", "4i", 0.3095, 0, 0.7527]]}}, "notes_on_the_results": {"notes": ["No lower state came from starting with parallel spins."]}, "run_times": {"relaxation_and_ground_state": ["The learned potential PET-MAD, first guess at the structure, which DFT may not use (9 atoms): 12 s on 4 vCPUs (Intel Xeon).", "r²SCAN single point, 4 runs (9 atoms): from 11 s (200 k-points, light settings) to 20 s (200 k-points, spin-polarised, light settings) on 4 vCPUs (AMD EPYC), summing to 63 s.", "r²SCAN single point (9 atoms, 576 k-points): 9 s on 16 vCPUs (AMD EPYC).", "r²SCAN relaxation (9 atoms, 288 k-points, 5 steps): 11 s on 16 vCPUs (AMD EPYC).", "r²SCAN single point with band energies (9 atoms, 300 k-points, bands at 432 k-points): 19 s on 16 vCPUs (AMD EPYC).", "r²SCAN single point with density of states (9 atoms, 144 k-points, 1,152-point k-mesh for the density of states): 10 s on 16 vCPUs (AMD EPYC).", "r²SCAN+SOC single point with density of states (9 atoms, 144 k-points, 1,152-point k-mesh for the density of states): 42 s on 16 vCPUs (AMD EPYC).", "Together these used 29 vCPU-minutes."]}}